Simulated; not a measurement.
{"material": "HfB₂ on AlP(001)", "family": "semiconductors under one contact", "design": {"semiconductor": "AlP", "face": "(001)", "contact": "HfB2"}, "name": "HfB₂ on AlP(001)", "semiconductor": "AlP", "semiconductor_face": "(001)", "contact": "HfB2", "contact_structure": "AlB₂ type", "contact_space_group": "P6/mmm", "spin": "none, so any magnetic order is left out", "terminating_element": null, "segregated_element": null, "method": "Periodic cells of alternating semiconductor and contact, each with two interfaces and its own orientation of the contact, which takes the strain. The learned potential PET-MAD chose each cell's endings and arrangement. Our DFT code then relaxed all but the semiconductor's middle in r²SCAN (PAW, 480 eV). A barrier joins r²SCAN's Fermi level to the bulk's HSE06 band edges through the electrostatic potential in that middle, with spin–orbit coupling in the valence edge. It and the interface energy are means of the cell's two interfaces. The interface energy is against the bulk semiconductor and the strained contact, whose strain energy is the learned potential's, at the chemical potentials given, which are in the middle of any range that is left free, and against the pure element for any added atoms. That with no reservoir has each cell at the potentials that favour it least, of those that the two crystals allow. A relaxation has settled once its forces are under 0.12 eV/Å and the next step promises under 0.03 eV, or once they are under 0.35 eV/Å and two steps have gained under 0.03 eV.", "check_against_measurements": {"summary": "The calculated electron barriers were compared with 84 published values, for cleanly laid metals and a few silicides on 16 semiconductors, and their difference between two semiconductors under one contact was 0.42 eV off (root mean square), or 0.38 eV without two partly finished cases. Diamond, SiC, GaN and ZnO were then set aside, as their barriers had been 0.6 to 1.2 eV off in separate checks of changing the contact, and on the other eleven it was 0.30 eV off, against 0.58 eV for predicting none, with barriers that were 0.16 eV too low on average, and nearly 0.4 eV on ZnS, ZnTe and CdTe. The difference between two contacts on one III–V crystal was worse than predicting none, and so was that between two nitrides or other such compounds on Si or Ge. On Ge, counting a later comparison, six of the seven contacts that were calculated under 0.35 eV measure 0.49 to 0.60. The ordered alloys, InAs, GaSb, AlSb, AlP, BP, BAs, BeTe, CdSe, the polar faces of CdS, compound contacts on any of these but Si and Ge, hole barriers, interface energies and the effect of changing the face are unchecked.", "properties": {"electron barrier": {"bar": "missed, with an error in a change of 0.42 eV, against a bar of 0.40 and 1.50 for predicting no change, once two partly finished cases are counted", "least_change_taken_as_resolved": "0.45 eV"}}, "failed": {"a barrier's change between two contacts on one III–V crystal": "an error in a change of 0.22 eV, against a bar of 0.40 and 0.17 for predicting no change", "a barrier's change between two nitrides or other such compounds on Si or Ge": "an error in a change of 0.36 eV, against a bar of 0.40 and 0.26 for predicting no change"}}, "notes": ["every interface is clean and at 0 K; the search lets the outer 3 to 4 Å of each crystal mix, which for a reactive metal can take up most or all of the contact, as that may be only 11 Å thick", "the search is short and can miss the lowest arrangement, and the barriers have no image lowering or band bending", "the k-mesh is shifted to leave out the zone's centre, so states at a band's very edge aren't sampled; a negative barrier means that the Fermi level lies in the band, and its size is rough", "VASP supplied the band edges' small steps from the k-mesh to the true extrema, and the spin–orbit shift"], "caution": "Some of these results are doubtful; see the notes after them.", "electron_barrier_eV": 0.53, "hole_barrier_eV": 1.72, "hse06_band_gap_eV": 2.26, "interface_energy_J_per_m2": 1.66, "interface_energy_with_no_reservoir_J_per_m2": 3.55, "values_are": "means over the cells", "cells_without_a_result": 0, "barrier_standard_error_eV": 0.1, "barrier_standard_error_is": "from the 0.14 eV by which such a contact's cells usually scatter", "chemical_potentials_against_the_elements_eV": {"Al": -0.75, "P": -0.75, "Hf": -1.6, "B": -0.8}, "cells": [{"contact_face": "(0001)", "contact_strains_percent": [4.7, 0.7], "area_angstrom2": 44.9, "formula": "Al24B40Hf25P27", "electron_barrier_eV": 0.53, "hole_barrier_eV": 1.73, "interface_energy_J_per_m2": 1.49, "k_mesh": [6, 4, 1], "largest_force_eV_per_angstrom": 0.04, "relaxation_settled": true, "thickest_mixed_layer_angstrom": 0.0, "contact_atoms": 65, "contact_atoms_over_3.6_angstrom_from_the_semiconductors": 51, "structure_from_the_learned_potential": {"lattice_angstrom": [[3.869, 3.869, 0.0], [-7.738, 3.869, 0.0], [-3.929, 0.081, 39.366]], "species": ["B", "B", "B", "B", "B", "B", "B", "B", "B", "B", "Hf", "Hf", "Hf", "Hf", "Hf", "P", "P", "P", "Al", "Al", "Al", "P", "P", "P", "Al", "Al", "Al", "P", "P", "P", "Al", "Al", "Al", "P", "P", "P", "Al", "Al", "Al", "P", "P", "P", "Al", "Al", "Al", "P", "P", "P", "Al", "Al", "Al", "P", "P", "P", "Al", "Al", "Al", "P", "P", "P", "Al", "Al", "Al", "P", "P", "P", "Hf", "Hf", "Hf", "Hf", "Hf", "B", "B", "B", "B", "B", "B", "B", "B", "B", "B", "Hf", "Hf", "Hf", "Hf", "Hf", "B", "B", "B", "B", "B", "B", "B", "B", "B", "B", "Hf", "Hf", "Hf", "Hf", "Hf", "B", "B", "B", "B", "B", "B", "B", "B", "B", "B", "Hf", "Hf", "Hf", "Hf", "Hf"], "cartesian_positions_angstrom": [[-4.206, 5.424, -13.86], [-5.483, 4.143, -13.852], [-3.195, 1.794, -13.843], [-0.093, 2.557, -13.844], [-1.112, 6.175, -13.834], [0.417, 0.782, -13.833], [-2.401, 4.908, -13.835], [3.015, 3.356, -13.832], [-1.912, 3.066, -13.828], [1.182, 3.845, -13.825], [-2.916, 6.735, -12.244], [-3.715, 3.641, -12.188], [-0.588, 4.32, -12.188], [-1.423, 1.287, -12.186], [1.755, 2.043, -12.166], [-3.988, 5.541, -10.285], [-0.005, 2.271, -10.277], [-3.737, 1.944, -10.256], [-1.93, 5.768, -8.984], [1.901, 1.942, -8.85], [-1.881, 1.96, -8.835], [-5.841, 3.83, -7.57], [-1.936, 3.903, -7.514], [1.966, 3.878, -7.507], [-3.893, 3.87, -6.165], [0.012, -0.009, -6.134], [0.008, 3.879, -6.146], [-3.869, 5.804, -4.788], [0.0, 1.935, -4.788], [0.0, 5.804, -4.788], [-1.935, 1.935, -3.42], [-1.935, 5.804, -3.42], [-5.804, 5.804, -3.42], [-1.935, 3.869, -2.052], [-5.804, 3.869, -2.052], [1.935, 3.869, -2.052], [0.0, 0.0, -0.684], [0.0, 3.869, -0.684], [-3.869, 3.869, -0.684], [0.0, 1.935, 0.684], [0.0, 5.804, 0.684], [-3.869, 5.804, 0.684], [-1.935, 5.804, 2.052], [1.935, 1.935, 2.052], [-1.935, 1.935, 2.052], [-5.804, 3.869, 3.42], [1.935, 3.869, 3.42], [-1.935, 3.869, 3.42], [0.0, 3.869, 4.788], [-3.869, 3.869, 4.788], [0.0, 0.0, 4.788], [0.011, 5.804, 6.169], [-3.865, 5.809, 6.17], [-0.018, 1.928, 6.162], [1.918, 1.947, 7.5], [-1.92, 5.813, 7.523], [-1.936, 1.909, 7.551], [-5.796, 3.904, 8.882], [-1.907, 3.869, 8.89], [1.894, 3.828, 8.946], [-3.847, 3.924, 10.215], [-3.86, 7.704, 10.223], [-0.04, 3.869, 10.352], [-3.864, 2.052, 11.627], [-3.531, 5.807, 11.656], [-0.268, 1.82, 11.664], [-3.78, 7.582, 13.546], [-2.182, 2.124, 13.568], [-1.502, 5.248, 13.568], [-4.539, 4.415, 13.57], [0.904, 2.924, 13.625], [-5.846, 3.149, 15.208], [-6.339, 4.982, 15.211], [-5.042, 6.251, 15.212], [-2.755, 3.925, 15.212], [0.354, 4.725, 15.217], [-0.913, 3.435, 15.216], [-4.027, 2.641, 15.222], [-3.267, 5.743, 15.223], [2.19, 4.222, 15.231], [-0.398, 1.628, 15.238], [-1.449, 5.229, 16.933], [-2.218, 2.14, 16.938], [-3.761, 7.552, 16.938], [-4.543, 4.453, 16.932], [0.885, 2.914, 16.935], [-0.922, 3.431, 18.654], [2.174, 4.205, 18.654], [-3.245, 5.751, 18.655], [-4.018, 2.655, 18.655], [-6.339, 4.978, 18.655], [0.36, 4.713, 18.656], [-0.412, 1.617, 18.655], [-5.83, 3.163, 18.655], [-2.735, 3.938, 18.655], [-5.055, 6.259, 18.656], [-1.442, 5.232, 20.374], [-2.215, 2.137, 20.374], [-3.763, 7.554, 20.375], [-4.537, 4.458, 20.375], [0.88, 2.912, 20.375], [-0.92, 3.431, 22.093], [2.176, 4.206, 22.093], [-3.243, 5.752, 22.093], [-4.017, 2.656, 22.093], [-6.337, 4.979, 22.093], [0.362, 4.714, 22.094], [-0.41, 1.618, 22.094], [-5.829, 3.164, 22.094], [-2.734, 3.939, 22.094], [-5.054, 6.26, 22.094], [-1.445, 5.23, 23.817], [-2.215, 2.143, 23.812], [-3.758, 7.554, 23.813], [-4.538, 4.454, 23.818], [0.887, 2.918, 23.815]]}, "structure_relaxed_in_r2scan": {"lattice_angstrom": [[3.869, 3.869, 0.0], [-7.738, 3.869, 0.0], [-3.935, 0.083, 39.359]], "species": ["B", "B", "B", "B", "B", "B", "B", "B", "B", "B", "Hf", "Hf", "Hf", "Hf", "Hf", "P", "P", "P", "Al", "Al", "Al", "P", "P", "P", "Al", "Al", "Al", "P", "P", "P", "Al", "Al", "Al", "P", "P", "P", "Al", "Al", "Al", "P", "P", "P", "Al", "Al", "Al", "P", "P", "P", "Al", "Al", "Al", "P", "P", "P", "Al", "Al", "Al", "P", "P", "P", "Al", "Al", "Al", "P", "P", "P", "Hf", "Hf", "Hf", "Hf", "Hf", "B", "B", "B", "B", "B", "B", "B", "B", "B", "B", "Hf", "Hf", "Hf", "Hf", "Hf", "B", "B", "B", "B", "B", "B", "B", "B", "B", "B", "Hf", "Hf", "Hf", "Hf", "Hf", "B", "B", "B", "B", "B", "B", "B", "B", "B", "B", "Hf", "Hf", "Hf", "Hf", "Hf"], "cartesian_positions_angstrom": [[-4.2, 5.424, -13.851], [-5.482, 4.14, -13.844], [-3.2, 1.788, -13.84], [-0.092, 2.552, -13.84], [-1.102, 6.172, -13.828], [0.425, 0.774, -13.836], [-2.397, 4.9, -13.834], [3.018, 3.35, -13.834], [-1.908, 3.066, -13.828], [1.188, 3.838, -13.82], [-2.922, 6.715, -12.216], [-3.713, 3.636, -12.186], [-0.575, 4.318, -12.173], [-1.409, 1.299, -12.168], [1.753, 2.027, -12.17], [-3.978, 5.548, -10.27], [-0.007, 2.25, -10.263], [-3.762, 1.955, -10.246], [-1.945, 5.791, -8.996], [1.892, 1.942, -8.871], [-1.883, 1.951, -8.843], [-5.835, 3.842, -7.564], [-1.937, 3.906, -7.531], [1.958, 3.87, -7.508], [-3.887, 3.871, -6.178], [0.011, -0.008, -6.146], [-0.001, 3.877, -6.16], [-3.869, 5.804, -4.788], [0.0, 1.935, -4.788], [0.0, 5.804, -4.788], [-1.935, 1.935, -3.42], [-1.935, 5.804, -3.42], [-5.804, 5.804, -3.42], [-1.935, 3.869, -2.052], [-5.804, 3.869, -2.052], [1.935, 3.869, -2.052], [0.0, 0.0, -0.684], [0.0, 3.869, -0.684], [-3.869, 3.869, -0.684], [0.0, 1.935, 0.684], [0.0, 5.804, 0.684], [-3.869, 5.804, 0.684], [-1.935, 5.804, 2.052], [1.935, 1.935, 2.052], [-1.935, 1.935, 2.052], [-5.804, 3.869, 3.42], [1.935, 3.869, 3.42], [-1.935, 3.869, 3.42], [0.0, 3.869, 4.788], [-3.869, 3.869, 4.788], [0.0, 0.0, 4.788], [0.013, 5.804, 6.164], [-3.863, 5.807, 6.164], [-0.018, 1.932, 6.156], [1.919, 1.95, 7.507], [-1.919, 5.809, 7.532], [-1.933, 1.918, 7.562], [-5.805, 3.902, 8.877], [-1.902, 3.874, 8.905], [1.902, 3.834, 8.939], [-3.858, 3.929, 10.218], [-3.864, 7.704, 10.242], [-0.02, 3.87, 10.369], [-3.849, 2.054, 11.62], [-3.547, 5.807, 11.641], [-0.261, 1.832, 11.648], [-3.785, 7.584, 13.526], [-2.18, 2.12, 13.577], [-1.492, 5.253, 13.552], [-4.517, 4.416, 13.549], [0.886, 2.921, 13.594], [-5.848, 3.152, 15.201], [-6.336, 4.981, 15.209], [-5.042, 6.256, 15.208], [-2.751, 3.926, 15.209], [0.357, 4.73, 15.21], [-0.916, 3.434, 15.217], [-4.032, 2.634, 15.219], [-3.267, 5.742, 15.215], [2.192, 4.22, 15.222], [-0.392, 1.632, 15.23], [-1.448, 5.234, 16.932], [-2.214, 2.137, 16.937], [-3.764, 7.556, 16.932], [-4.538, 4.453, 16.931], [0.885, 2.913, 16.936], [-0.922, 3.431, 18.656], [2.175, 4.206, 18.654], [-3.247, 5.75, 18.65], [-4.021, 2.656, 18.652], [-6.339, 4.978, 18.653], [0.362, 4.713, 18.652], [-0.41, 1.619, 18.651], [-5.831, 3.163, 18.652], [-2.737, 3.938, 18.653], [-5.055, 6.26, 18.652], [-1.445, 5.234, 20.369], [-2.214, 2.136, 20.369], [-3.764, 7.554, 20.369], [-4.533, 4.456, 20.37], [0.88, 2.911, 20.369], [-0.921, 3.432, 22.083], [2.175, 4.207, 22.085], [-3.245, 5.75, 22.087], [-4.021, 2.655, 22.087], [-6.34, 4.98, 22.085], [0.361, 4.713, 22.085], [-0.41, 1.619, 22.087], [-5.829, 3.162, 22.087], [-2.736, 3.937, 22.087], [-5.054, 6.26, 22.087], [-1.447, 5.234, 23.81], [-2.213, 2.137, 23.805], [-3.762, 7.555, 23.8], [-4.537, 4.452, 23.804], [0.886, 2.913, 23.802]]}}, {"contact_face": "(0001)", "contact_strains_percent": [0.7, -3.1], "area_angstrom2": 74.9, "formula": "Al40B72Hf45P45", "electron_barrier_eV": 0.54, "hole_barrier_eV": 1.72, "interface_energy_J_per_m2": 1.84, "k_mesh": [6, 2, 1], "largest_force_eV_per_angstrom": 0.084, "relaxation_settled": true, "thickest_mixed_layer_angstrom": 0.0, "contact_atoms": 117, "contact_atoms_over_3.6_angstrom_from_the_semiconductors": 99, "structure_from_the_learned_potential": {"lattice_angstrom": [[3.869, 3.869, 0.0], [-11.608, 7.738, 0.0], [3.16, 0.7, 39.685]], "species": ["B", "B", "B", "B", "B", "B", "B", "B", "B", "B", "B", "B", "B", "B", "B", "B", "B", "B", "Hf", "Hf", "Hf", "Hf", "Hf", "Hf", "Hf", "Hf", "Hf", "P", "P", "P", "P", "P", "Al", "Al", "Al", "Al", "Al", "P", "P", "P", "P", "P", "Al", "Al", "Al", "Al", "Al", "P", "P", "P", "P", "P", "Al", "Al", "Al", "Al", "Al", "P", "P", "P", "P", "P", "Al", "Al", "Al", "Al", "Al", "P", "P", "P", "P", "P", "Al", "Al", "Al", "Al", "Al", "P", "P", "P", "P", "P", "Al", "Al", "Al", "Al", "Al", "P", "P", "P", "P", "P", "Al", "Al", "Al", "Al", "Al", "P", "P", "P", "P", "P", "Al", "Al", "Al", "Al", "Al", "P", "P", "P", "P", "P", "Hf", "Hf", "Hf", "Hf", "Hf", "Hf", "Hf", "Hf", "Hf", "B", "B", "B", "B", "B", "B", "B", "B", "B", "B", "B", "B", "B", "B", "B", "B", "B", "B", "Hf", "Hf", "Hf", "Hf", "Hf", "Hf", "Hf", "Hf", "Hf", "B", "B", "B", "B", "B", "B", "B", "B", "B", "B", "B", "B", "B", "B", "B", "B", "B", "B", "Hf", "Hf", "Hf", "Hf", "Hf", "Hf", "Hf", "Hf", "Hf", "B", "B", "B", "B", "B", "B", "B", "B", "B", "B", "B", "B", "B", "B", "B", "B", "B", "B", "Hf", "Hf", "Hf", "Hf", "Hf", "Hf", "Hf", "Hf", "Hf"], "cartesian_positions_angstrom": [[-2.457, 3.733, -13.932], [-9.771, 7.172, -13.931], [-5.877, 4.615, -13.929], [-6.75, 8.04, -13.93], [-1.593, 6.754, -13.928], [-0.733, 3.307, -13.93], [0.124, 6.308, -13.93], [2.288, 4.184, -13.931], [-5.023, 7.623, -13.928], [-7.195, 9.75, -13.928], [0.564, 4.615, -13.928], [-4.581, 5.905, -13.924], [-0.292, 1.608, -13.928], [-3.731, 8.924, -13.925], [-8.043, 6.738, -13.925], [-10.191, 8.902, -13.927], [-2.891, 5.466, -13.922], [-8.892, 10.19, -13.922], [-1.185, 5.021, -12.268], [1.0, 2.912, -12.265], [-8.465, 8.414, -12.244], [-3.316, 7.26, -12.226], [-6.266, 6.332, -12.233], [-4.158, 4.132, -12.222], [-7.616, 11.502, -12.215], [-5.508, 9.336, -12.214], [-2.006, 2.025, -12.188], [0.041, 6.031, -10.276], [-0.088, 1.749, -10.278], [-7.613, 9.77, -10.269], [-3.946, 5.774, -10.259], [-7.732, 5.675, -10.256], [-9.656, 9.661, -8.994], [-1.955, 5.837, -8.943], [-5.814, 5.791, -8.842], [-5.772, 9.666, -8.831], [-1.948, 1.942, -8.836], [1.916, 3.832, -7.555], [-1.917, 3.909, -7.541], [-9.657, 7.77, -7.545], [-1.941, 7.721, -7.511], [-5.813, 7.729, -7.496], [-11.613, 7.738, -6.168], [-3.871, 7.733, -6.134], [-7.748, 7.745, -6.136], [0.003, 3.868, -6.149], [-3.856, 3.872, -6.152], [0.0, 1.935, -4.788], [-7.738, 5.804, -4.788], [-7.738, 9.673, -4.788], [0.0, 5.804, -4.788], [-3.869, 5.804, -4.788], [-5.804, 9.673, -3.42], [-1.935, 5.804, -3.42], [-5.804, 5.804, -3.42], [-9.673, 9.673, -3.42], [-1.935, 1.935, -3.42], [-9.673, 7.738, -2.052], [-5.804, 3.869, -2.052], [-5.804, 7.738, -2.052], [1.935, 3.869, -2.052], [-1.935, 3.869, -2.052], [-3.869, 7.738, -0.684], [0.0, 3.869, -0.684], [-3.869, 3.869, -0.684], [-7.738, 7.738, -0.684], [0.0, 0.0, -0.684], [-7.738, 5.804, 0.684], [0.0, 5.804, 0.684], [-3.869, 5.804, 0.684], [-7.738, 9.673, 0.684], [0.0, 1.935, 0.684], [-1.935, 5.804, 2.052], [-9.673, 9.673, 2.052], [-1.935, 1.935, 2.052], [-5.804, 5.804, 2.052], [-5.804, 9.673, 2.052], [-5.804, 3.869, 3.42], [1.935, 3.869, 3.42], [-1.935, 3.869, 3.42], [-5.804, 7.738, 3.42], [-9.673, 7.738, 3.42], [0.0, 3.869, 4.788], [-7.738, 7.738, 4.788], [0.0, 0.0, 4.788], [-3.869, 3.869, 4.788], [-3.869, 7.738, 4.788], [0.012, 5.807, 6.177], [-7.739, 9.678, 6.165], [-0.021, 1.932, 6.169], [-3.867, 5.795, 6.169], [-7.73, 5.804, 6.155], [-5.792, 9.679, 7.506], [1.92, 1.945, 7.505], [-1.928, 5.796, 7.524], [-5.805, 5.789, 7.523], [-1.935, 1.933, 7.565], [-5.791, 7.741, 8.875], [-9.653, 7.753, 8.87], [-1.974, 7.721, 8.907], [-1.899, 3.887, 8.939], [1.904, 3.841, 8.934], [-3.886, 3.889, 10.208], [-7.718, 11.563, 10.205], [-7.717, 7.75, 10.223], [-3.904, 7.76, 10.295], [0.008, 3.856, 10.38], [-7.725, 5.863, 11.627], [-7.508, 9.664, 11.64], [-0.114, 1.801, 11.645], [0.166, 5.903, 11.652], [-4.082, 5.776, 11.653], [-4.022, 3.985, 13.572], [-7.47, 11.362, 13.58], [-1.882, 1.867, 13.588], [-6.117, 6.15, 13.596], [-5.379, 9.176, 13.594], [-8.33, 8.264, 13.613], [1.184, 2.723, 13.629], [-1.047, 4.868, 13.639], [-3.15, 7.05, 13.645], [-3.59, 8.754, 15.297], [-7.9, 6.573, 15.296], [-7.051, 9.592, 15.298], [-8.736, 10.032, 15.298], [-0.581, 3.145, 15.301], [-0.14, 1.445, 15.302], [-9.622, 7.012, 15.3], [-4.435, 5.736, 15.305], [-2.745, 5.297, 15.306], [-6.61, 7.87, 15.302], [0.265, 6.15, 15.306], [0.708, 4.446, 15.304], [-4.88, 7.455, 15.305], [-10.042, 8.739, 15.305], [-1.437, 6.593, 15.31], [-5.73, 4.448, 15.31], [-2.312, 3.571, 15.309], [2.437, 4.023, 15.308], [-7.461, 11.32, 17.037], [-8.322, 8.308, 17.032], [-1.872, 1.863, 17.038], [1.14, 2.722, 17.034], [-4.021, 4.012, 17.042], [-1.013, 4.871, 17.035], [-6.172, 6.161, 17.036], [-3.162, 7.023, 17.036], [-5.315, 9.171, 17.034], [-7.033, 9.597, 18.784], [-7.892, 6.588, 18.784], [2.426, 4.009, 18.784], [-10.041, 8.738, 18.784], [0.277, 6.158, 18.786], [-0.582, 3.15, 18.785], [-5.743, 4.439, 18.785], [-2.732, 5.3, 18.786], [-4.883, 7.449, 18.784], [-9.607, 7.022, 18.784], [-6.598, 7.882, 18.784], [-0.148, 1.434, 18.785], [-8.747, 10.032, 18.785], [-2.297, 3.584, 18.786], [0.712, 4.443, 18.786], [-4.448, 5.734, 18.786], [-1.438, 6.593, 18.787], [-3.589, 8.743, 18.785], [-7.46, 11.321, 20.53], [-8.32, 8.312, 20.532], [-1.87, 1.864, 20.53], [1.139, 2.723, 20.533], [-4.02, 4.014, 20.531], [-1.011, 4.873, 20.534], [-6.17, 6.163, 20.531], [-3.161, 7.023, 20.533], [-5.311, 9.172, 20.53], [-7.031, 9.599, 22.277], [-7.892, 6.589, 22.278], [2.428, 4.011, 22.276], [-10.041, 8.738, 22.277], [0.278, 6.161, 22.278], [-0.582, 3.15, 22.277], [-5.74, 4.441, 22.277], [-2.731, 5.301, 22.278], [-4.881, 7.45, 22.277], [-9.606, 7.023, 22.277], [-6.596, 7.884, 22.278], [-0.148, 1.435, 22.277], [-8.745, 10.033, 22.278], [-2.297, 3.585, 22.278], [0.713, 4.446, 22.278], [-4.446, 5.735, 22.278], [-1.436, 6.595, 22.278], [-3.587, 8.744, 22.278], [-7.458, 11.324, 24.032], [-8.321, 8.313, 24.028], [-1.871, 1.865, 24.031], [1.14, 2.724, 24.024], [-4.019, 4.019, 24.031], [-1.008, 4.875, 24.029], [-6.17, 6.164, 24.027], [-3.157, 7.025, 24.03], [-5.31, 9.17, 24.031]]}, "structure_relaxed_in_r2scan": {"lattice_angstrom": [[3.869, 3.869, 0.0], [-11.608, 7.738, 0.0], [3.166, 0.688, 39.722]], "species": ["B", "B", "B", "B", "B", "B", "B", "B", "B", "B", "B", "B", "B", "B", "B", "B", "B", "B", "Hf", "Hf", "Hf", "Hf", "Hf", "Hf", "Hf", "Hf", "Hf", "P", "P", "P", "P", "P", "Al", "Al", "Al", "Al", "Al", "P", "P", "P", "P", "P", "Al", "Al", "Al", "Al", "Al", "P", "P", "P", "P", "P", "Al", "Al", "Al", "Al", "Al", "P", "P", "P", "P", "P", "Al", "Al", "Al", "Al", "Al", "P", "P", "P", "P", "P", "Al", "Al", "Al", "Al", "Al", "P", "P", "P", "P", "P", "Al", "Al", "Al", "Al", "Al", "P", "P", "P", "P", "P", "Al", "Al", "Al", "Al", "Al", "P", "P", "P", "P", "P", "Al", "Al", "Al", "Al", "Al", "P", "P", "P", "P", "P", "Hf", "Hf", "Hf", "Hf", "Hf", "Hf", "Hf", "Hf", "Hf", "B", "B", "B", "B", "B", "B", "B", "B", "B", "B", "B", "B", "B", "B", "B", "B", "B", "B", "Hf", "Hf", "Hf", "Hf", "Hf", "Hf", "Hf", "Hf", "Hf", "B", "B", "B", "B", "B", "B", "B", "B", "B", "B", "B", "B", "B", "B", "B", "B", "B", "B", "Hf", "Hf", "Hf", "Hf", "Hf", "Hf", "Hf", "Hf", "Hf", "B", "B", "B", "B", "B", "B", "B", "B", "B", "B", "B", "B", "B", "B", "B", "B", "B", "B", "Hf", "Hf", "Hf", "Hf", "Hf", "Hf", "Hf", "Hf", "Hf"], "cartesian_positions_angstrom": [[-2.462, 3.744, -13.921], [-9.777, 7.188, -13.932], [-5.889, 4.625, -13.922], [-6.756, 8.052, -13.919], [-1.6, 6.764, -13.923], [-0.742, 3.322, -13.926], [0.116, 6.318, -13.927], [2.275, 4.191, -13.93], [-5.03, 7.638, -13.911], [-7.199, 9.764, -13.93], [0.552, 4.616, -13.931], [-4.591, 5.918, -13.919], [-0.305, 1.616, -13.933], [-3.74, 8.931, -13.921], [-8.05, 6.758, -13.926], [-10.203, 8.91, -13.936], [-2.896, 5.471, -13.917], [-8.902, 10.206, -13.932], [-1.176, 5.047, -12.221], [0.98, 2.891, -12.245], [-8.481, 8.463, -12.242], [-3.318, 7.247, -12.212], [-6.29, 6.328, -12.202], [-4.172, 4.149, -12.231], [-7.623, 11.509, -12.233], [-5.508, 9.373, -12.183], [-2.019, 2.02, -12.173], [0.028, 6.073, -10.251], [-0.094, 1.762, -10.261], [-7.595, 9.758, -10.262], [-3.938, 5.769, -10.243], [-7.706, 5.545, -10.24], [-9.653, 9.659, -9.022], [-1.945, 5.831, -8.938], [-5.818, 5.787, -8.846], [-5.742, 9.646, -8.846], [-1.958, 1.945, -8.85], [1.922, 3.83, -7.566], [-1.916, 3.901, -7.533], [-9.648, 7.761, -7.564], [-1.936, 7.72, -7.508], [-5.814, 7.723, -7.493], [-11.605, 7.738, -6.188], [-3.87, 7.734, -6.145], [-7.75, 7.744, -6.148], [0.011, 3.866, -6.161], [-3.855, 3.869, -6.16], [0.0, 1.935, -4.788], [-7.738, 5.804, -4.788], [-7.738, 9.673, -4.788], [0.0, 5.804, -4.788], [-3.869, 5.804, -4.788], [-5.804, 9.673, -3.42], [-1.935, 5.804, -3.42], [-5.804, 5.804, -3.42], [-9.673, 9.673, -3.42], [-1.935, 1.935, -3.42], [-9.673, 7.738, -2.052], [-5.804, 3.869, -2.052], [-5.804, 7.738, -2.052], [1.935, 3.869, -2.052], [-1.935, 3.869, -2.052], [-3.869, 7.738, -0.684], [0.0, 3.869, -0.684], [-3.869, 3.869, -0.684], [-7.738, 7.738, -0.684], [0.0, 0.0, -0.684], [-7.738, 5.804, 0.684], [0.0, 5.804, 0.684], [-3.869, 5.804, 0.684], [-7.738, 9.673, 0.684], [0.0, 1.935, 0.684], [-1.935, 5.804, 2.052], [-9.673, 9.673, 2.052], [-1.935, 1.935, 2.052], [-5.804, 5.804, 2.052], [-5.804, 9.673, 2.052], [-5.804, 3.869, 3.42], [1.935, 3.869, 3.42], [-1.935, 3.869, 3.42], [-5.804, 7.738, 3.42], [-9.673, 7.738, 3.42], [0.0, 3.869, 4.788], [-7.738, 7.738, 4.788], [0.0, 0.0, 4.788], [-3.869, 3.869, 4.788], [-3.869, 7.738, 4.788], [0.016, 5.804, 6.17], [-7.741, 9.678, 6.154], [-0.019, 1.935, 6.163], [-3.859, 5.796, 6.159], [-7.728, 5.803, 6.146], [-5.793, 9.677, 7.506], [1.921, 1.95, 7.513], [-1.921, 5.786, 7.532], [-5.799, 5.788, 7.522], [-1.934, 1.931, 7.579], [-5.788, 7.738, 8.863], [-9.65, 7.751, 8.857], [-1.962, 7.719, 8.893], [-1.892, 3.883, 8.949], [1.909, 3.839, 8.943], [-3.884, 3.905, 10.217], [-7.705, 11.538, 10.209], [-7.714, 7.753, 10.216], [-3.896, 7.748, 10.281], [0.014, 3.851, 10.408], [-7.721, 5.854, 11.596], [-7.434, 9.644, 11.61], [-0.098, 1.778, 11.626], [0.16, 5.913, 11.628], [-4.154, 5.794, 11.619], [-4.006, 3.999, 13.543], [-7.488, 11.353, 13.55], [-1.88, 1.87, 13.59], [-6.133, 6.156, 13.585], [-5.361, 9.176, 13.575], [-8.321, 8.283, 13.567], [1.146, 2.724, 13.606], [-1.015, 4.88, 13.609], [-3.162, 7.037, 13.59], [-3.588, 8.754, 15.28], [-7.904, 6.578, 15.279], [-7.05, 9.594, 15.281], [-8.747, 10.036, 15.286], [-0.586, 3.15, 15.295], [-0.145, 1.445, 15.292], [-9.626, 7.017, 15.275], [-4.436, 5.742, 15.287], [-2.735, 5.302, 15.291], [-6.612, 7.875, 15.282], [0.268, 6.159, 15.295], [0.71, 4.451, 15.296], [-4.879, 7.456, 15.283], [-10.042, 8.74, 15.282], [-1.44, 6.6, 15.288], [-5.73, 4.449, 15.283], [-2.309, 3.579, 15.293], [2.433, 4.024, 15.292], [-7.465, 11.321, 17.039], [-8.32, 8.309, 17.034], [-1.873, 1.866, 17.044], [1.139, 2.722, 17.041], [-4.019, 4.016, 17.042], [-1.013, 4.877, 17.043], [-6.172, 6.162, 17.036], [-3.164, 7.027, 17.038], [-5.315, 9.174, 17.034], [-7.034, 9.598, 18.782], [-7.894, 6.59, 18.784], [2.426, 4.011, 18.786], [-10.042, 8.739, 18.788], [0.276, 6.162, 18.786], [-0.585, 3.153, 18.791], [-5.743, 4.443, 18.786], [-2.734, 5.303, 18.79], [-4.884, 7.451, 18.786], [-9.61, 7.024, 18.784], [-6.6, 7.885, 18.786], [-0.15, 1.436, 18.784], [-8.749, 10.034, 18.788], [-2.3, 3.587, 18.788], [0.71, 4.446, 18.791], [-4.45, 5.737, 18.784], [-1.441, 6.597, 18.789], [-3.59, 8.746, 18.786], [-7.462, 11.322, 20.54], [-8.32, 8.312, 20.539], [-1.872, 1.865, 20.542], [1.138, 2.722, 20.54], [-4.023, 4.015, 20.543], [-1.011, 4.875, 20.541], [-6.17, 6.164, 20.54], [-3.162, 7.023, 20.541], [-5.311, 9.172, 20.539], [-7.032, 9.599, 22.289], [-7.892, 6.59, 22.294], [2.424, 4.011, 22.291], [-10.043, 8.74, 22.293], [0.276, 6.162, 22.294], [-0.585, 3.152, 22.297], [-5.742, 4.442, 22.295], [-2.733, 5.303, 22.296], [-4.883, 7.45, 22.294], [-9.609, 7.024, 22.289], [-6.599, 7.884, 22.293], [-0.15, 1.436, 22.29], [-8.75, 10.034, 22.295], [-2.3, 3.587, 22.293], [0.708, 4.446, 22.295], [-4.448, 5.737, 22.297], [-1.44, 6.597, 22.297], [-3.589, 8.745, 22.293], [-7.463, 11.322, 24.038], [-8.323, 8.312, 24.036], [-1.874, 1.864, 24.043], [1.136, 2.722, 24.038], [-4.024, 4.017, 24.045], [-1.008, 4.874, 24.044], [-6.171, 6.166, 24.044], [-3.157, 7.023, 24.046], [-5.308, 9.169, 24.039]]}}], "notes_on_the_results": {"notes": ["in cells 1 and 2 the two interfaces together are rich in the semiconductor's anions, as the search could choose among a face's endings and add atoms; a real contact with fewer to draw on could have another barrier", "the search could add or remove atoms at the chemical potentials given, as if from a reservoir, and the interface energy includes what that gained; had the two crystals been their only source, with pure elements left over, the same cells would give 3.55 J/m², or less if those elements reacted in turn"]}, "run_times": ["structure search with the learned potential PET-MAD, 4 runs (116 to 244 atoms): 569 to 807 s each on 16 vCPUs (AMD EPYC, Intel Xeon).", "r²SCAN relaxation in our DFT code, 2 runs (116 to 202 atoms): 143 to 400 s each on 16 vCPUs (AMD EPYC).", "r²SCAN single point in our DFT code (116 atoms): 510 s on 16 vCPUs (AMD EPYC).", "r²SCAN single point in our DFT code (202 atoms): 258 s on 16 vCPUs (AMD EPYC)."]}